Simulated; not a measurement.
{"formula": "BaGe(AsO4)2", "space_group": "C2/m", "property": "dielectric response", "method": {"name": "r²SCAN perturbation theory, at 0 K", "program": "dft", "known_error": "In our tests against measurements, in r²SCAN, electronic permittivities of main-group and closed-shell compounds were typically 4% too high (65 crystals), and static ones under 20 were 4% off (85, mostly measured at room temperature)."}, "notes": ["The indices and the reflectance, at normal incidence, hold well below the gap and above the vibrations, and the polarisability is by Clausius and Mossotti's relation. A single permittivity is a mean over directions, and the single index and the reflectance follow from the mean electronic permittivity. The principal indices are listed lowest first, and the birefringence is their spread.", "Tensors have x along a and y in the plane of a and b, and a Born tensor is that of the atom at its site's listed position, with a row for each direction of the field. An element's sites are numbered in the structure's order.", "The listed frequencies are harmonic, at Γ and transverse, with each degenerate set given once. Stability away from Γ wasn't calculated.", "The remaining notes are on the crystal's structure and ground state.", "The gap in r²SCAN is typically 20 to 30% too narrow, by our tests."], "structure": {"cell": {"a": 8.107, "b": 5.324, "c": 7.814, "beta": 94.98}, "sites": [["Ba", "2a", 0, 0, 0], ["Ge", "2c", 0, 0, 0.5], ["As", "4i", 0.3712, 0, 0.6936], ["O", "4i", 0.2284, 0, 0.5246], ["O", "4i", 0.3149, 0, 0.8929], ["O", "8j", 0.0047, 0.2426, 0.3223]], "relaxed_in": "r²SCAN", "starting_structure": "a calculated one from the Materials Project"}, "values": {"static_permittivity": 10.0, "electronic_permittivity": 3.11, "ionic_permittivity": 6.93, "refractive_index": 1.76, "principal_refractive_indices": [1.746, 1.766, 1.781], "birefringence": 0.035, "reflectance_below_the_gap": 0.076, "electronic_polarisability_Å3_per_formula_unit": 16.6, "static_permittivity_tensor": [[8.56, 0, -0.21], [0, 14.3, 0], [-0.21, 0, 7.28]], "electronic_permittivity_tensor": [[3.06, 0, -0.03], [0, 3.17, 0], [-0.03, 0, 3.11]], "born_charges_e": [{"site": "Ba", "mean": 2.76, "tensor": [[2.52, 0, 0.03], [0, 2.53, 0], [-0.41, 0, 3.22]]}, {"site": "Ge", "mean": 4.34, "tensor": [[4.52, 0, -1.13], [0, 4.76, 0], [0.8, 0, 3.75]]}, {"site": "As", "mean": 3.55, "tensor": [[3.48, 0, 0.38], [0, 3.85, 0], [-0.31, 0, 3.32]]}, {"site": "O1", "mean": -1.71, "tensor": [[-2.5, 0, -0.66], [0, -1.17, 0], [-0.61, 0, -1.46]]}, {"site": "O2", "mean": -1.65, "tensor": [[-1.63, 0, 0.31], [0, -1.37, 0], [0.41, 0, -1.95]]}, {"site": "O3", "mean": -1.87, "tensor": [[-1.44, -0.66, 0.26], [-0.68, -2.48, 0.4], [0.16, 0.36, -1.7]]}], "infrared_active_frequencies_cm-1": [66, 75, 137, 162, 212, 219, 271, 279, 335, 348, 359, 447, 482, 546, 762, 827, 869, 905], "permittivity_that_each_adds": [1.84, 0.59, 0.82, 0.25, 0.26, 0.16, 0.41, 1.14, 0.18, 0.15, 0.03, 0.28, 0.0, 0.22, 0.28, 0.17, 0.05, 0.1], "other_optical_frequencies_cm-1": [123, 146, 158, 197, 275, 324, 383, 402, 419, 446, 558, 741, 796, 885, 934], "highest_polar_longitudinal_frequency_cm-1": 965}, "ground_state": {"method": "r²SCAN", "program": "dft", "energy_above_hull_meV_per_atom": 0, "magnetic_order": "none"}, "notes_on_the_results": {"notes": ["Of the 6.93 that the ions add to the mean permittivity, 1.84 comes from the vibration at 66 cm⁻¹ (kinetic energy 69% Ba and 16% O), 1.14 from that at 279 cm⁻¹ (62% O and 38% Ge) and 0.82 from that at 137 cm⁻¹ (67% Ba, 16% O and 15% As). The polar vibrations' mean frequency, weighted by what each adds and taken over inverse squares, is 106 cm⁻¹.", "The lowest optical vibration's kinetic energy is 69% Ba and 16% O, and the highest one's 85% O and 15% As.", "The structure's symmetry forbids piezoelectricity."]}, "run_times": {"this_property": ["r²SCAN DFPT Γ-point phonons, permittivity and Born charges with their ground state (12 atoms, 63 k-points, further k-points of its own for the field's response): 18 s on 16 vCPUs (AMD EPYC)."]}}